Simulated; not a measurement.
{"formula": "BaAu2Sn2", "space_group": "P4/nmm", "property": "thermal expansion", "method": {"name": "harmonic phonons by finite displacements in r²SCAN", "program": "Our DFT code for the forces and phonopy 4.13 for the interpolation, with our own scripts for the force constants and sums", "known_error": "In our tests of r²SCAN, 11 of 136 crystals with a measured structure had an imaginary mode, and in 7 crystals whose lowest mode was at 20i to 73i cm⁻¹, VASP's lay within 9 cm⁻¹ of it."}, "notes": ["The electrons are smeared by 0.15 eV, which weakens any anomaly that comes from the Fermi surface.", "In a metal an imaginary mode can depend on the functional: in our test on a compound without moments, one of about 70i cm⁻¹ in r²SCAN was a real 75 in PBEsol.", "The k-points can move a metal's low modes far: in our tests a denser mesh raised one by half in one metal, and made a large imaginary one real in another.", "The values leave out spin–orbit coupling."], "caution": "The crystal's structure or ground state is in some doubt; see the notes after the results.", "values": {"mean_linear_expansion_at_300_K_1e-6_per_K": null}, "structure": {"origin_choice": 2, "cell": {"a": 4.844, "c": 11.214}, "sites": [["Ba", "2c", 0.25, 0.25, 0.2421], ["Au", "2a", 0.75, 0.25, 0], ["Au", "2c", 0.25, 0.25, 0.6303], ["Sn", "2b", 0.75, 0.25, 0.5], ["Sn", "2c", 0.25, 0.25, 0.876]], "relaxed_in": "r²SCAN", "starting_structure": "a measured one from the Crystallography Open Database"}, "ground_state": {"method": "r²SCAN", "program": "our DFT code", "energy_above_hull_meV_per_atom": 0, "magnetic_order": "none"}, "notes_on_the_results": {"notes": ["No expansion was calculated, since the quasi-harmonic approximation needs every phonon to be real.", "There are imaginary modes at 2 of the 6 wavevectors that were calculated. The lowest calculated mode is 16i cm⁻¹ at Z. It has 62% of its kinetic energy on Au and 32% on Sn, and moves the atoms mostly perpendicular to c. So the crystal, as calculated, would probably distort at 0 K, unless zero-point motion prevents it. Heat can make such a structure stable, which harmonic phonons can't show.", "The remaining notes are on the crystal's structure and ground state.", "Learned potentials relaxed some other structures of this formula and put them higher, and DFT didn't calculate them, so one may still be lower."]}, "run_times": {"this_property": ["Our DFT code, r²SCAN single point, 2 runs (10 atoms): 57 s (256 k-points) and 69 s (576 k-points) on 4 vCPUs (Intel Xeon).", "Our DFT code, r²SCAN single point, 44 runs: from 16 s (10 atoms, 256 k-points) to 4.2 min (20 atoms, 288 k-points) on 16 vCPUs, summing to 62 min.", "phonopy, phonon spectrum and thermal properties from given force constants (10 atoms): 2 s on 4 vCPUs (AMD EPYC).", "phonopy, phonon density of states from given force constants (10 atoms): 2 s on 4 vCPUs (AMD EPYC).", "Together these used 17 vCPU-hours."]}}